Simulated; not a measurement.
{"material": "amorphous Ga₁₂Se₅₃S₃₅", "nominal_atomic_percent": {"Ga": 12.0, "S": 35.0, "Se": 53.0}, "how_its_cells_were_made": "A learned potential (a NEP) cooled 6 melts of about 100 atoms (starting temperature 1200 K) at 0.7 K/ps, under 0.3 GPa, and another, PET-MAD, annealed them. VASP, in r²SCAN+rVV10 without spin, then relaxed each glass's atoms and volume at 0 K. The melts were cooled under a load, which was chosen to bring six trial glasses near their measured densities. So fast a quench leaves more disorder than a real glass has, and the composition may really crystallise or unmix.", "cell": "Number 4 of 6. One cell's values scatter about the glass's.", "atoms_in_the_cell": {"Ga": 12, "S": 35, "Se": 53}, "structure": {"method": "A learned potential's quench, last relaxed in r²SCAN+rVV10 by our DFT code.", "cubic_cell_side_angstrom": 14.107, "positions_angstrom": {"Ga": [[2.08, 2.04, 0.47], [4.42, 2.1, 12.42], [7.06, 0.48, 11.47], [7.74, 6.4, 1.59], [6.34, 9.74, 0.77], [7.73, 2.74, 2.07], [7.72, 13.2, 1.42], [3.37, 7.82, 14.04], [4.75, 8.93, 11.65], [6.59, 8.81, 8.63], [4.59, 4.7, 1.12], [7.47, 11.33, 11.68]], "S": [[11.66, 11.01, 0.86], [5.32, 2.05, 7.22], [0.74, 5.08, 1.67], [6.04, 4.33, 10.0], [2.24, 12.63, 2.85], [5.96, 2.34, 3.59], [7.18, 13.71, 4.42], [12.2, 12.71, 8.87], [1.97, 5.79, 8.73], [4.23, 3.38, 3.13], [7.05, 10.83, 7.76], [6.61, 2.23, 12.66], [11.7, 3.88, 13.05], [6.99, 7.73, 0.0], [2.47, 10.44, 2.56], [3.59, 1.84, 10.36], [9.96, 3.23, 12.25], [13.81, 5.41, 5.86], [3.27, 3.76, 13.56], [1.54, 9.61, 4.1], [9.48, 12.08, 10.76], [8.47, 1.23, 9.58], [5.3, 13.19, 3.85], [13.09, 11.14, 11.59], [5.84, 11.14, 6.13], [4.05, 6.87, 12.12], [3.83, 10.04, 9.9], [5.66, 9.78, 2.92], [13.95, 1.69, 0.17], [6.83, 4.43, 0.74], [8.04, 13.85, 8.32], [9.56, 13.97, 6.92], [9.21, 3.92, 3.37], [8.44, 12.4, 3.46], [12.19, 9.35, 7.64]], "Se": [[10.62, 7.88, 8.45], [9.66, 7.36, 13.04], [5.33, 13.52, 1.63], [0.84, 8.17, 11.04], [4.25, 10.17, 13.71], [13.4, 2.55, 12.31], [9.55, 2.36, 4.9], [13.5, 12.93, 12.73], [0.81, 4.42, 10.12], [7.66, 6.78, 7.74], [8.12, 11.22, 14.08], [1.17, 12.87, 4.69], [10.87, 8.89, 10.54], [7.5, 5.5, 11.05], [12.3, 0.3, 3.05], [11.83, 1.86, 4.79], [5.73, 5.48, 7.93], [0.61, 1.2, 8.73], [13.49, 12.2, 0.95], [3.52, 1.22, 6.23], [12.99, 4.3, 2.53], [0.99, 8.35, 0.02], [7.32, 9.05, 4.1], [6.12, 3.76, 6.1], [0.16, 13.03, 8.2], [10.35, 8.49, 2.73], [8.98, 1.05, 0.98], [12.44, 5.88, 4.2], [2.03, 0.46, 11.22], [3.17, 0.15, 13.37], [12.76, 3.9, 7.16], [9.53, 4.46, 10.4], [12.76, 4.82, 9.32], [1.5, 2.28, 6.82], [5.75, 12.77, 10.96], [3.68, 11.27, 6.59], [4.27, 8.29, 8.61], [12.96, 12.49, 4.19], [0.77, 7.59, 8.67], [12.47, 8.97, 5.55], [10.51, 9.99, 4.58], [10.79, 12.17, 7.25], [0.37, 6.1, 13.84], [1.0, 10.49, 10.8], [11.86, 7.35, 12.01], [2.51, 1.99, 2.84], [3.88, 6.73, 1.99], [2.93, 9.15, 5.83], [7.18, 9.01, 11.03], [7.6, 6.69, 3.93], [9.55, 14.07, 11.56], [12.32, 8.98, 1.51], [10.14, 6.16, 0.89]]}}, "density": {"method": "The volume that VASP's r²SCAN+rVV10 gave after the learned potential's quench.", "known_error": "It was about 4% under the measured density in 32 chalcogenide glasses and films.", "g_per_cm3": 3.63}, "thermal_conductivity": {"method": "Calculated by the harmonic theory of Allen and Feldman, in r²SCAN+rVV10 without spin, by our plane-wave PAW DFT code. That relaxed the cell's atoms again at its volume, to 0.003 eV/Å, and found its force constants by perturbation theory, at 420 eV and Γ. They were interpolated to 4×4×4 wavevectors. The long-ranged forces of the Born charges are left out in this cell, where the filled and empty levels at that k-point, which may be a defect's, lie within 0.5 eV, and the levels there are smeared by 0.05 eV. A mode's diffusivity sums its couplings to the others by the heat flux, and we gave that sum's delta function a Gaussian's standard deviation of 0.45 meV, which is four spacings of the lower half of the modes. The modes have Bose–Einstein statistics, and the structure is frozen at every temperature. Anharmonicity, the long free paths of sound waves, any electrons' heat and a film's interfaces are left out.", "known_error": "It usually reads low, and it failed its check on changes. For about 35 chalcogenide glasses and films at room temperature, it gave a median of about 0.75 of the measured value, and 0.6 to 1.15 for eight in ten. Most bulk selenides read about 0.7, as did Ge₂Sb₂Te₅, the best-measured film, while one laboratory's films and two Te-rich glasses mostly read high. It followed the changes among bulk Ge–Ga–Se glasses, but among like tellurides it did worse than assuming none. Other temperatures are unchecked, and many such glasses soften or crystallise below 600 K.", "at_300_k_w_per_m_k": 0.156, "along_x_y_and_z_at_300_k_w_per_m_k": [0.144, 0.159, 0.165], "by_temperature_w_per_m_k": {"100 K": 0.142, "150 K": 0.15, "200 K": 0.154, "250 K": 0.155, "300 K": 0.156, "400 K": 0.157, "500 K": 0.158, "600 K": 0.158}}, "run_times": ["r²SCAN+rVV10 relaxation, perturbation theory and Allen–Feldman sums in our DFT code (100 atoms): 2,675 s on 16 vCPUs (AMD EPYC)."]}